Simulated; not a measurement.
{"formula": "Ca3Ga4Ge4", "space_group": "Immm", "property": "plasma frequency and Fermi velocity", "method": {"name": "r²SCAN", "program": "The DFT code and BoltzTraP2 26.3.1", "known_error": "In our tests on 28 metals, its plasma frequencies missed the measured ones by 13% in the median and were mostly too high, most of all in the magnets Fe and FeSn, at 1.7 and 2.6 times the measured."}, "notes": ["BoltzTraP2 interpolated the bands from 1173 irreducible k-points. The sums over the Fermi surface are at 300 K, without spin–orbit coupling. The plasma frequency is Drude's, unscreened. All electrons are taken to have one mean free path λ, which isn't calculated. Correlations that make electrons heavier are left out."], "structure": {"cell": {"a": 4.682, "b": 6.947, "c": 14.455}, "sites": [["Ca", "2a", 0, 0, 0], ["Ca", "4j", 0.5, 0, 0.3767], ["Ga", "8l", 0, 0.3034, 0.3287], ["Ge", "4h", 0, 0.1867, 0.5], ["Ge", "4i", 0, 0, 0.2138]], "relaxed_in": "r²SCAN", "starting_structure": "a calculated one from the Alexandria database"}, "values": {"plasma_frequency_eV": 4.48, "rms_fermi_velocity_1e5_m_per_s": 7.41, "resistivity_times_mean_free_path_1e-16_ohm_m2": 20.7, "lowest_plasma_frequency_eV": 3.53, "highest_plasma_frequency_eV": 5.07, "resistivity_times_mean_free_path_along_best_axis_1e-16_ohm_m2": 14.1, "resistivity_times_mean_free_path_along_worst_axis_1e-16_ohm_m2": 35.4}, "ground_state": {"method": "r²SCAN", "program": "dft", "energy_above_hull_meV_per_atom": 134, "magnetic_order": "none"}, "notes_on_the_results": {"notes": ["The plasma frequency is 5.07 eV along b, 4.69 along a and 3.53 along c, with a root mean square of 4.48. On their own k-mesh, these sums have 0.30 states per eV and atom at the Fermi level.", "The resistivity times λ is 14.1 × 10⁻¹⁶ Ω m² along b, 21.8 along a and 35.4 along c, with a harmonic mean of 20.7."]}, "run_times": {"this_property": ["r²SCAN single point with band energies, 7 runs (11 atoms, 192 k-points): from 16 s to 68 s (both of those: bands at 320 k-points) on 16 vCPUs, summing to 3.8 min.", "BoltzTraP2, band interpolation and Boltzmann transport, 4 runs (11 atoms): from 9 s (4 bands, 65 irreducible k-points) to 15 s (5 bands, 1,173 irreducible k-points) on 4 vCPUs (Intel Xeon), summing to 45 s.", "Together these used 63 vCPU-minutes."]}}